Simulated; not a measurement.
{"series": "The ions of HfCpₙMe, in the gas", "what_changes": "the number of Cp ligands, n", "about": "These values are gathered from the members' own records, and the series may have further members that aren't given here. A pair of members is compared in the methods that have both. The methods disagree on it if two put it in opposite orders, each by more than any stated margin, and it's otherwise too close to tell if one is within that margin. Signs are counted likewise. A percentage is null where the mean size is within the margin. Agreement between methods doesn't show that they're right.", "quantities": [{"quantity": "the vertical ionisation energy, in eV", "methods_and_checks": ["Single points in PySCF, in a triple-zeta basis with diffuse functions (quadruple zeta for CCSD(T)), on ωB97X-D3(BJ) structures, with a shared spin–orbit shift and, unless the value is vertical, zero-point energy. A member may never have been made. The check that follows covers only the members that are marked as within it. On 24 measured vertical ionisation energies of transition metals' compounds (d⁰ and d¹⁰ halides and oxides, metallocenes and two carbonyls), ωB97M-V is off by a mean of 0.22 eV (2.3%), which passes the limit of 5% that was set beforehand, as do its trends."], "members": [{"member": "HfMe", "note": "In ωB97M-V, HfMe⁺ at the neutral's structure is a mixture of spins (⟨S²⟩ is 0.38, against 0.00 for a pure singlet), and no energy is corrected for that.", "ωB97M-V": 6.43, "PBE0-D3(BJ)": 6.39, "r²SCAN-D4": 6.35, "B2GP-PLYP-D3(BJ)": 6.41, "CCSD(T)": 6.51}, {"member": "HfCpMe", "note": "In ωB97M-V, HfCpMe is a mixture of spins (⟨S²⟩ is 0.41, against 0.00 for a pure singlet), and no energy is corrected for that.", "ωB97M-V": 6.44, "PBE0-D3(BJ)": 6.37, "r²SCAN-D4": 6.49, "B2GP-PLYP-D3(BJ)": 6.3, "CCSD(T)": 6.41}, {"member": "HfCp2Me", "ωB97M-V": 5.59, "PBE0-D3(BJ)": 5.63, "r²SCAN-D4": 5.74, "B2GP-PLYP-D3(BJ)": 5.58}], "agreement": {"margin": 0.05, "all methods": {"on_each_member's_sign": {"agree": 3, "disagree": 0}, "on_each_pair's_order": {"agree": 2, "disagree": 1}}, "PBE0-D3(BJ) against ωB97M-V": {"on_each_member's_sign": {"agree": 3, "disagree": 0}, "on_each_pair's_order": {"agree": 2, "disagree": 0, "too_close_to_tell": 1}, "mean_difference": -0.0233, "mean_absolute_difference_as_percent_of_the_mean_size": 0.8, "mean_absolute_difference_in_changes_between_members_as_percent_of_their_mean_size": 12.9}, "r²SCAN-D4 against ωB97M-V": {"on_each_member's_sign": {"agree": 3, "disagree": 0}, "on_each_pair's_order": {"agree": 2, "disagree": 0, "too_close_to_tell": 1}, "mean_difference": 0.04, "mean_absolute_difference_as_percent_of_the_mean_size": 1.5, "mean_absolute_difference_in_changes_between_members_as_percent_of_their_mean_size": 27.1}, "B2GP-PLYP-D3(BJ) against ωB97M-V": {"on_each_member's_sign": {"agree": 3, "disagree": 0}, "on_each_pair's_order": {"agree": 2, "disagree": 0, "too_close_to_tell": 1}, "mean_difference": -0.0567, "mean_absolute_difference_as_percent_of_the_mean_size": 0.9, "mean_absolute_difference_in_changes_between_members_as_percent_of_their_mean_size": 15.3}, "CCSD(T) against ωB97M-V": {"on_each_member's_sign": {"agree": 2, "disagree": 0}, "on_each_pair's_order": {"agree": 0, "disagree": 0, "too_close_to_tell": 1}, "mean_difference": 0.025, "mean_absolute_difference_as_percent_of_the_mean_size": 0.9, "mean_absolute_difference_in_changes_between_members_as_percent_of_their_mean_size": null}}}, {"quantity": "the adiabatic ionisation energy, in eV", "methods_and_checks": ["Single points in PySCF, in a triple-zeta basis with diffuse functions (quadruple zeta for CCSD(T)), on ωB97X-D3(BJ) structures, with a shared spin–orbit shift and, unless the value is vertical, zero-point energy. A member may never have been made. Each ion has the lowest form that any start reached. Other isomers weren't searched for, and may lie lower. The check that follows covers only the members that are marked as within it. On 23 measured adiabatic ionisation energies of transition metals' compounds (small oxides, carbonyls, Cp compounds and three monofluorides), ωB97M-V is off by a mean of 0.22 eV (2.9%), which passes the limit of 5% that was set beforehand, as do its trends."], "members": [{"member": "HfMe", "note": "In ωB97M-V, HfMe⁺ is a mixture of spins (⟨S²⟩ is 0.33, against 0.00 for a pure singlet), and no energy is corrected for that.", "ωB97M-V": 6.37, "PBE0-D3(BJ)": 6.34, "r²SCAN-D4": 6.3, "B2GP-PLYP-D3(BJ)": 6.37, "CCSD(T)": 6.47}, {"member": "HfCpMe", "note": "In ωB97M-V, HfCpMe is a mixture of spins (⟨S²⟩ is 0.41, against 0.00 for a pure singlet), and no energy is corrected for that.", "ωB97M-V": 6.09, "PBE0-D3(BJ)": 5.91, "r²SCAN-D4": 5.92, "B2GP-PLYP-D3(BJ)": 5.97, "CCSD(T)": 6.1}, {"member": "HfCp2Me", "ωB97M-V": 5.55, "PBE0-D3(BJ)": 5.59, "r²SCAN-D4": 5.69, "B2GP-PLYP-D3(BJ)": 5.56}], "agreement": {"margin": 0.05, "all methods": {"on_each_member's_sign": {"agree": 3, "disagree": 0}, "on_each_pair's_order": {"agree": 3, "disagree": 0}}, "PBE0-D3(BJ) against ωB97M-V": {"on_each_member's_sign": {"agree": 3, "disagree": 0}, "on_each_pair's_order": {"agree": 3, "disagree": 0}, "mean_difference": -0.0567, "mean_absolute_difference_as_percent_of_the_mean_size": 1.4, "mean_absolute_difference_in_changes_between_members_as_percent_of_their_mean_size": 26.8}, "r²SCAN-D4 against ωB97M-V": {"on_each_member's_sign": {"agree": 3, "disagree": 0}, "on_each_pair's_order": {"agree": 3, "disagree": 0}, "mean_difference": -0.0333, "mean_absolute_difference_as_percent_of_the_mean_size": 2.1, "mean_absolute_difference_in_changes_between_members_as_percent_of_their_mean_size": 37.8}, "B2GP-PLYP-D3(BJ) against ωB97M-V": {"on_each_member's_sign": {"agree": 3, "disagree": 0}, "on_each_pair's_order": {"agree": 3, "disagree": 0}, "mean_difference": -0.0367, "mean_absolute_difference_as_percent_of_the_mean_size": 0.7, "mean_absolute_difference_in_changes_between_members_as_percent_of_their_mean_size": 15.9}, "CCSD(T) against ωB97M-V": {"on_each_member's_sign": {"agree": 2, "disagree": 0}, "on_each_pair's_order": {"agree": 1, "disagree": 0}, "mean_difference": 0.055, "mean_absolute_difference_as_percent_of_the_mean_size": 0.9, "mean_absolute_difference_in_changes_between_members_as_percent_of_their_mean_size": 32.1}}}, {"quantity": "the adiabatic electron affinity, in eV", "methods_and_checks": ["Single points in PySCF, in a triple-zeta basis with diffuse functions (quadruple zeta for CCSD(T)), on ωB97X-D3(BJ) structures, with a shared spin–orbit shift and, unless the value is vertical, zero-point energy. A member may never have been made. Each ion has the lowest form that any start reached. Other isomers weren't searched for, and may lie lower. The check that follows covers only the members that are marked as within it. On 36 measured adiabatic electron affinities of transition metals' compounds (mostly oxides and carbonyls, with only two halides), ωB97M-V is off by a mean of 0.20 eV (9.8%), which passes the limit of 12% that was set beforehand, as do its trends."], "members": [{"member": "HfMe", "note": "In ωB97M-V the anion lies above the neutral and a free electron, so it's at best metastable. HfMe⁻ holds its electron so weakly that more diffuse functions might bind it markedly more.", "ωB97M-V": -0.02, "PBE0-D3(BJ)": 0.21, "r²SCAN-D4": 0.29, "B2GP-PLYP-D3(BJ)": 0.03, "CCSD(T)": 0.12}, {"member": "HfCpMe", "note": "In ωB97M-V, HfCpMe is a mixture of spins (⟨S²⟩ is 0.41, against 0.00 for a pure singlet), and no energy is corrected for that. In the reference determinant of B2GP-PLYP-D3(BJ), HfCpMe⁻ is a mixture of spins (⟨S²⟩ is 0.98, against 0.75 for a pure doublet), which makes B2GP-PLYP-D3(BJ) less sure.", "ωB97M-V": 0.34, "PBE0-D3(BJ)": 0.4, "r²SCAN-D4": 0.46, "B2GP-PLYP-D3(BJ)": 0.42, "CCSD(T)": 0.57}, {"member": "HfCp2Me", "note": "HfCp2Me⁻ holds its electron so weakly that more diffuse functions might bind it markedly more.", "ωB97M-V": 0.09, "PBE0-D3(BJ)": 0.12, "r²SCAN-D4": 0.16, "B2GP-PLYP-D3(BJ)": 0.22}], "agreement": {"margin": 0.05, "all methods": {"on_each_member's_sign": {"agree": 2, "disagree": 0, "too_close_to_tell": 1}, "on_each_pair's_order": {"agree": 2, "disagree": 1}}, "PBE0-D3(BJ) against ωB97M-V": {"on_each_member's_sign": {"agree": 2, "disagree": 0, "too_close_to_tell": 1}, "on_each_pair's_order": {"agree": 2, "disagree": 1}, "mean_difference": 0.107, "mean_absolute_difference_as_percent_of_the_mean_size": 71.1, "mean_absolute_difference_in_changes_between_members_as_percent_of_their_mean_size": 55.6}, "r²SCAN-D4 against ωB97M-V": {"on_each_member's_sign": {"agree": 2, "disagree": 0, "too_close_to_tell": 1}, "on_each_pair's_order": {"agree": 2, "disagree": 1}, "mean_difference": 0.167, "mean_absolute_difference_as_percent_of_the_mean_size": 111.1, "mean_absolute_difference_in_changes_between_members_as_percent_of_their_mean_size": 66.7}, "B2GP-PLYP-D3(BJ) against ωB97M-V": {"on_each_member's_sign": {"agree": 2, "disagree": 0, "too_close_to_tell": 1}, "on_each_pair's_order": {"agree": 3, "disagree": 0}, "mean_difference": 0.0867, "mean_absolute_difference_as_percent_of_the_mean_size": 57.8, "mean_absolute_difference_in_changes_between_members_as_percent_of_their_mean_size": 22.2}, "CCSD(T) against ωB97M-V": {"on_each_member's_sign": {"agree": 1, "disagree": 0, "too_close_to_tell": 1}, "on_each_pair's_order": {"agree": 1, "disagree": 0}, "mean_difference": 0.185, "mean_absolute_difference_as_percent_of_the_mean_size": 102.8, "mean_absolute_difference_in_changes_between_members_as_percent_of_their_mean_size": 25.0}}}, {"quantity": "the peak of the total cross section for ionisation by electrons, in Å²", "methods_and_checks": ["The binary-encounter-Bethe (BEB) model, on PySCF's Hartree–Fock orbitals with its threshold moved to DFT's ionisation energy, or on G₀W₀'s levels from ωB97X-D3(BJ). Both have core potentials beyond Ne. On 1 measured peak cross section of a transition metal's compound, BEB on Hartree–Fock's levels is off by 0.30 Å² (2.0%), but that is too few to judge."], "members": [{"member": "HfMe", "BEB on Hartree–Fock's levels": 10.1, "BEB on G₀W₀'s levels": 10.8}, {"member": "HfCpMe", "note": "In ωB97M-V, HfCpMe is a mixture of spins (⟨S²⟩ is 0.41, against 0.00 for a pure singlet), and no energy is corrected for that.", "BEB on Hartree–Fock's levels": 19.7, "BEB on G₀W₀'s levels": 22.0}, {"member": "HfCp2Me", "BEB on Hartree–Fock's levels": 29.7, "BEB on G₀W₀'s levels": 33.8}], "agreement": {"BEB on G₀W₀'s levels against BEB on Hartree–Fock's levels": {"on_each_member's_sign": {"agree": 3, "disagree": 0}, "on_each_pair's_order": {"agree": 3, "disagree": 0}, "mean_difference": 2.37, "mean_absolute_difference_as_percent_of_the_mean_size": 11.9, "mean_absolute_difference_in_changes_between_members_as_percent_of_their_mean_size": 17.3}}}, {"quantity": "the mean static electronic polarisability, in Å³", "methods_and_checks": ["ωB97M-V without its VV10 term, in PySCF, with all electrons in x2c-TZVPPall and diffuse functions. The polarisability is the electronic part alone, from the dipole in small static fields. The check that follows covers only the members that are marked as within it. On 16 measured polarisabilities (of hydrides, halides, three metallocenes and OsO4), ωB97M-V is off by a mean of 0.31 Å³ (3.6%), which passes the limit of 6% that was set beforehand, as do its trends."], "members": [{"member": "HfMe", "ωB97M-V": 15.6}, {"member": "HfCpMe", "note": "In ωB97M-V, HfCpMe is a mixture of spins (⟨S²⟩ is 0.41, against 0.00 for a pure singlet), and no energy is corrected for that.", "ωB97M-V": 18.7}, {"member": "HfCp2Me", "ωB97M-V": 23.1}]}]}